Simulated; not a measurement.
{"formula": "PdTe", "space_group": "R3m", "property": "Bader charges", "method": {"name": "r²SCAN, with Bader's analysis of the density", "program": "our DFT code", "known_error": "In our tests on over 100 crystals, our DFT code's and VASP's mean charges of an element differed by 0.01 e in the median, and by about 0.3 e at most, in perchlorates, where our DFT code's match a calculation with all the electrons."}, "notes": ["A Bader charge is not an oxidation state: in a salt it's usually smaller, and in an alloy it also counts how the atoms share the space.", "Our own script averages the atoms' charges, and gives any maximum of the density on a bond between two like atoms of a non-metal or metalloid to those atoms.", "Electrons between the atoms, as in an electride, count as an atom's unless the density has a maximum there.", "The values leave out spin–orbit coupling."], "values": {"mean_charges_e": {"Pd": -0.11, "Te": 0.11}, "mean_basin_volumes_Å3": {"Pd": 18.5, "Te": 27.0}}, "structure": {"cell": {"a": 11.194, "c": 3.769}, "sites": [["Pd", "9b", 0.0848, 0.9152, 0], ["Te", "9b", 0.2202, 0.7798, 0.154]], "relaxed_in": "r²SCAN", "starting_structure": "a calculated one from the Open Quantum Materials Database"}, "ground_state": {"method": "r²SCAN", "program": "our DFT code", "energy_above_hull_meV_per_atom": 5, "magnetic_order": "none"}, "run_times": {"this_property": ["Our DFT code, r²SCAN single point with Bader charges (6 atoms, 686 k-points): 28 s on 4 vCPUs (AMD EPYC)."]}}